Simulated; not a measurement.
{"reaction": "Mg(iBu)Cl → MgCl + iBu", "what": "Loss of iBu from chloro(isobutyl)magnesium as a radical, in the gas", "ligands": {"iBu": "isobutyl"}, "about": "Each species is calculated as one uncharged molecule in vacuum, in its lowest form found, whatever its form in a real solid, liquid or vapour. Molecules are chosen to fill series, and some have never been made.", "series": ["Loss of iBu from M(iBu)Cl as a radical, in the gas", "Loss of X from MgClX as a radical, in the gas", "Loss of iBu from Mg(iBu)Z as a radical, in the gas"], "method": {"program": "The DFT code, in Gaussian basis sets, with all electrons and scalar relativity (X2C).", "structures": "Shapes, conformers and spins were searched with the learned potential OrbMol-v2. The lowest few of each spin were then relaxed in PBE0-D3(BJ), which also gave the harmonic vibrations. That used x2c-TZVPPall on C and H, and the energies' basis on other atoms.", "energies": "Single points on those structures, each with a search for lower electronic states, in x2c-TZVPPall (quadruple zeta from K on) with added diffuse functions, and with no counterpoise correction. Open shells are unrestricted, and so is a singlet where that lowers it. Each species has the spin that is lowest in ωB97M-V, which is the main method. ωB97M(2) is a double hybrid.", "CCSD(T)": "On restricted Hartree–Fock orbitals, in x2c-TZVPPall, plus MP2's change on going to x2c-QZVPPall with added diffuse functions. Hf to Hg instead have cc-pwCVTZ-PP and cc-pwCVQZ-PP, with core potentials. The valence is correlated, with any shells just under it, and the rest is frozen. It isn't extrapolated to a complete basis.", "thermal_terms": "An ideal gas at 1 bar, of rigid rotors with PBE0-D3(BJ)'s unscaled harmonic vibrations. The entropy of modes under about 100 cm⁻¹ is damped by Grimme's formula. Only one conformer counts, so entropies and free energies of floppy molecules are rough. All the methods share these terms, and the spin–orbit shift.", "charges_and_bond_orders": "Intrinsic charges and spin populations come from the DFT code's own form of intrinsic atomic orbitals, and bond orders are Wiberg–Mayer indices in similar orbitals.", "spin_orbit_coupling": "Only degenerate radicals' first-order lowering is counted, from their PBE0 orbitals, or for a free atom from the DFT code's built-in PBE atom."}, "check_against_measurements": "This reaction counts as unchecked, as the check had too few cases like it. On 36 measured main-group bond enthalpies (nearly all to H, halogens or alkyls, and none of them to Ga or In), ωB97M-V is off by a mean of 10 kJ/mol (3.1%), and passes the marks that were set beforehand.", "check_of_the_search": "Of 139 random reactions that were searched again, with 2.5 times the effort and other random starts, 0 of 263 species and 2 of 32 saddles came out over 4 kJ/mol lower. The largest fall in a barrier was 41 kJ/mol (13%). The reaction enthalpies moved by a mean of 0.1 kJ/mol (0.04%). That leaves out 1 whose repeat hadn't ended.", "products_less_reactants": {"enthalpy_at_298_K_kJ_per_mol": {"ωB97M-V": 259.2, "PBE0-D3(BJ)": 235.8, "r²SCAN-D4": 222.9, "ωB97M(2)": 245.6, "CCSD(T)": 253.0}, "agreement": "The 5 values agree on its sign. They span 36 kJ/mol, or 14% of ωB97M-V's.", "its_parts_kJ_per_mol": {"ωB97M-V electronic energy": 266.8, "spin–orbit shift": 0.0, "PBE0-D3(BJ) zero-point energy": -9.7, "heating to 298 K": 2.1}, "PBE0-D3(BJ)_entropy_at_298_K_J_per_mol_K": 164, "ωB97M-V_Gibbs_energy_at_1_bar_kJ_per_mol": {"298 K": 210, "500 K": 175, "700 K": 140}, "D3(BJ)_dispersion's_part_of_PBE0's_value_kJ_per_mol": 8.1}, "the_broken_bond_in_PBE0-D3(BJ)": {"ligand": "iBu", "distances_Å": {"Mg–C": 2.088}, "bond_order": 0.56, "relaxed_force_constant_N_per_m": 155, "ligand's_intrinsic_charge_e": -0.61, "ligand's_Bader_charge_e": -0.72, "electronic_energy_to_part_the_unrelaxed_fragments_kJ_per_mol": 277, "their_relaxation_afterwards_kJ_per_mol": {"the rest": 0, "the ligand": -35}}, "ceilings_on_the_rate": {"method": "A rough ceiling, as no path was searched: the equilibrium constant, times the rate at which the two products would rejoin if every collision of hard spheres 5 Å across did so, and at most kT/h. A barrier to rejoining, a change of spin or the need to line up makes the real rate lower, perhaps by powers of ten. It's the forward rate alone, in the high-pressure limit, so a small molecule at a reactor's pressure can be far slower, and a surface far faster. The rates aren't checked against measurements, and an error of 10 kJ/mol changes one 8-fold at 300 °C. The methods share their entropies, whose error can be tenfold too, and isn't in the spread.", "200 °C": {"log10_of_the_rate_per_s": {"ωB97M-V": -10.0, "PBE0-D3(BJ)": -7.4, "r²SCAN-D4": -6.0, "ωB97M(2)": -8.5, "CCSD(T)": -9.3}, "spread_across_methods_in_powers_of_ten": 4.0, "in_ωB97M-V": {"set_by": "the products' parting", "ΔH_kJ_per_mol": 259, "log10_of_the_prefactor_of_exp(−ΔH/RT)_per_s": 18.6}}, "300 °C": {"log10_of_the_rate_per_s": {"ωB97M-V": -5.0, "PBE0-D3(BJ)": -2.8, "r²SCAN-D4": -1.6, "ωB97M(2)": -3.7, "CCSD(T)": -4.4}, "spread_across_methods_in_powers_of_ten": 3.3, "in_ωB97M-V": {"set_by": "the products' parting", "ΔH_kJ_per_mol": 258, "log10_of_the_prefactor_of_exp(−ΔH/RT)_per_s": 18.6}}, "400 °C": {"log10_of_the_rate_per_s": {"ωB97M-V": -1.4, "PBE0-D3(BJ)": 0.4, "r²SCAN-D4": 1.4, "ωB97M(2)": -0.4, "CCSD(T)": -0.9}, "spread_across_methods_in_powers_of_ten": 2.8, "in_ωB97M-V": {"set_by": "the products' parting", "ΔH_kJ_per_mol": 257, "log10_of_the_prefactor_of_exp(−ΔH/RT)_per_s": 18.5}}}, "species": [{"species": "Mg(iBu)Cl", "name": "chloro(isobutyl)magnesium", "formula": "C4H9ClMg", "spin": "singlet", "starts_relaxed": {"by the learned potential": 32, "by DFT, until clearly higher": 2}, "in_PBE0-D3(BJ)": {"bonds_to_the_centre": [{"ligand": "iBu", "count": 1, "distances_Å": {"Mg–C": 2.088}, "bond_order": 0.56, "relaxed_force_constant_N_per_m": 155, "ligand's_intrinsic_charge_e": -0.61}, {"ligand": "Cl", "count": 1, "distances_Å": {"Mg–Cl": 2.197}, "bond_order": 0.33, "relaxed_force_constant_N_per_m": 187, "ligand's_intrinsic_charge_e": -0.82}], "angles_degrees": {"C–Mg–Cl": [180]}, "centre's_charge_e": {"intrinsic": 1.44, "Bader": 1.59}, "dipole_moment_D": 2.97, "highest_filled_level_eV": -7.0, "orbital_gap_eV": 6.02, "zero_point_energy_kJ_per_mol": 318.6, "entropy_at_298_K_J_per_mol_K": 383, "strongest_harmonic_infrared_bands_[cm⁻¹,km/mol]": [[143, 47], [616, 120], [2999, 76], [3085, 67], [3120, 48]], "atoms_Å": "Mg 0.000 0.000 0.000; C -0.898 -3.154 0.598; C -1.559 -2.087 1.457; C -0.723 -1.812 2.697; C -1.809 -0.809 0.660; H 0.102 -2.832 0.275; H -0.766 -4.092 1.143; H -1.482 -3.363 -0.300; H -2.521 -2.494 1.797; H -0.586 -2.710 3.304; H -1.180 -1.044 3.325; H 0.281 -1.459 2.422; H -2.458 -1.012 -0.198; H -2.337 -0.071 1.275; Cl 1.905 0.853 -0.684"}}, {"species": "MgCl", "name": "magnesium monochloride", "formula": "ClMg", "spin": "doublet", "⟨S²⟩_in_ωB97M-V": 0.751, "starts_relaxed": {"by the learned potential": 8, "by DFT, until clearly higher": 1}, "in_PBE0-D3(BJ)": {"bonds_to_the_centre": [{"ligand": "Cl", "count": 1, "distances_Å": {"Mg–Cl": 2.211}, "bond_order": 0.33, "relaxed_force_constant_N_per_m": 173, "ligand's_intrinsic_charge_e": -0.87}], "centre's_charge_e": {"intrinsic": 0.87, "Bader": 0.87}, "centre's_intrinsic_spin_population": 0.88, "dipole_moment_D": 3.41, "highest_filled_level_eV": -5.79, "orbital_gap_eV": 2.95, "zero_point_energy_kJ_per_mol": 2.7, "entropy_at_298_K_J_per_mol_K": 234, "strongest_harmonic_infrared_bands_[cm⁻¹,km/mol]": [[452, 73]], "atoms_Å": "Mg 0.000 0.000 0.000; Cl 0.024 0.766 2.074"}}, {"species": "iBu", "name": "isobutyl radical", "formula": "C4H9", "smiles": "[CH2]C(C)C", "spin": "doublet", "⟨S²⟩_in_ωB97M-V": 0.753}], "run_times": ["search over shapes, conformers and spins, with the learned potential OrbMol-v2, 3 runs (2 to 15 atoms): 18 to 59 s each on 4 vCPUs (AMD EPYC).", "PBE0-D3(BJ) relaxations and vibrations, in the DFT code (15 atoms): 122 s on 8 vCPUs (AMD EPYC).", "single points in four functionals, with PBE0's charges and bond orders, in the DFT code (15 atoms): 72 s on 8 vCPUs (AMD EPYC).", "PBE0-D3(BJ) relaxations and vibrations, in the DFT code, 2 runs (2 to 13 atoms): 16 to 43 s each on 4 vCPUs (AMD EPYC).", "single points in four functionals, with PBE0's charges and bond orders, in the DFT code, 2 runs (2 to 13 atoms): 14 to 35 s each on 4 vCPUs (AMD EPYC).", "CCSD(T) in a triple-zeta basis, and MP2 in a quadruple-zeta one, in the DFT code (15 atoms): 98 s on 16 vCPUs (AMD EPYC).", "CCSD(T) in a triple-zeta basis, and MP2 in a quadruple-zeta one, in the DFT code (2 atoms): 9 s on 4 vCPUs (AMD EPYC).", "CCSD(T) in a triple-zeta basis, and MP2 in a quadruple-zeta one, in the DFT code (13 atoms): 80 s on 8 vCPUs (AMD EPYC).", "PBE0-D3(BJ) single points of the two unrelaxed fragments, in the DFT code (2 atoms): 8 s on 4 vCPUs (AMD EPYC)."]}